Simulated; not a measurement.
{"formula": "Ni2AuSn2Sb2", "space_group": "R-3m", "property": "electric field gradients and quadrupole couplings", "method": {"name": "r²SCAN", "program": "our DFT code", "known_error": "These runs use's own PAW data, which differ from the ground state's."}, "notes": ["The gradients are for atoms at rest. Vzz is the tensor's principal value of largest size. A coupling is the size of eQVzz/h, for the isotope's tabulated quadrupole moment Q (Stone, IAEA, INDC(NDS)-0833, 2021).", "Spin–orbit coupling is left out, which can move the gradients at and beside Au, Sn and Sb. In our tests it moved some heavy elements' by next to nothing, and Bi's in Bi₂Se₃ by over half."], "caution": "Some of these results are doubtful; see the notes after them.", "values": {"sites": {"Ni": {"Vzz_1e21_V_per_m2": 0.27, "asymmetry": 0.0, "isotope": "61Ni", "quadrupole_coupling_size_MHz": 1.07, "highest_NQR_line_MHz": 0.536}, "Au": {"Vzz_1e21_V_per_m2": -16.4, "asymmetry": 0.0, "Vzz_axis": "along c (towards a neighbouring Ni)", "isotope": "197Au", "quadrupole_coupling_size_MHz": 216, "highest_NQR_line_MHz": 108}, "Sn": {"Vzz_1e21_V_per_m2": 7.46, "asymmetry": 0.0}, "Sb": {"Vzz_1e21_V_per_m2": 7.49, "asymmetry": 0.0, "isotope": "121Sb", "quadrupole_coupling_size_MHz": 98.3, "highest_NQR_line_MHz": 29.5}}}, "structure": {"cell": {"a": 4.304, "c": 26.498}, "sites": [["Ni", "6c", 0, 0, 0.1025], ["Au", "3a", 0, 0, 0], ["Sn", "6c", 0, 0, 0.3864], ["Sb", "6c", 0, 0, 0.2032]], "relaxed_in": "r²SCAN", "starting_structure": "a calculated one, made by putting other elements into a structure from the Materials Project or the Crystallography Open Database and relaxing it with the learned potential PET-OMat"}, "ground_state": {"method": "r²SCAN", "program": "our DFT code", "energy_above_hull_meV_per_atom": 61, "magnetic_order": "none"}, "notes_on_the_results": {"notes": ["By Löwdin's projections in our DFT code, Au's d orbitals hold 9.62 electrons, and dxy + dx²−y² − (dxz + dyz)/2 − dz² is 0.00, with z along the axis of Vzz. These counts move charge from anions to cations, so they compare only between sites with like neighbours, and to about 0.03 electron. A positive imbalance makes Vzz more positive, but uneven p orbitals, which aren't counted, often outweigh it.", "The gradient at Au is less sure than the known error says. Those of linear gold(I) were 11 to 38% too small, and those of square-planar gold(III) up to 1.9 mm/s off, most of all where the measured one is near zero.", "The gradient at Ni is less sure than the known error says. In our repeats of gradients over 0.3 × 10²¹ V/m² that passed our other checks, our DFT code's and VASP's sizes differed by over a quarter at 17 of 48 sites of Ni, against 4% of the sites of most other elements.", "At Ni, Sn and Sb, a coarser mesh of k-points may change the gradient by up to a quarter, or by 0.04 × 10²¹ V/m² where it is small."]}, "run_times": {"this_property": ["Our DFT code, r²SCAN single point with electric field gradients (7 atoms, 3,200 k-points): 81 s on 4 vCPUs (Intel Xeon).", "Our DFT code, r²SCAN single point with electric field gradients on a coarser k-mesh as a check (7 atoms, 1,350 k-points): 51 s on 4 vCPUs (Intel Xeon).", "Our DFT code, r²SCAN single point (7 atoms, 722 k-points): 21 s on 4 vCPUs (AMD EPYC).", "Together these used 10 vCPU-minutes."]}}